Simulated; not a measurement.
{"material": "monolayer MoSi₂N₄ on Cr(100)", "family": "contacts to monolayer semiconductors", "design": {"channel": "MoSi2N4", "contact": "Cr", "face": "(100)"}, "system": "monolayer MoSi₂N₄ on Cr(100)", "channel": "MoSi₂N₄", "contact": "Cr", "contact_structure": "bcc", "contact_face": "(100)", "method": "One unstrained sheet on a slab of the contact, relaxed in r²SCAN+rVV10 by our DFT code, with 0.1 eV of Gaussian smearing, from a structure that the learned potential PET-MAD had chosen and relaxed. The free sheet's HSE06 band edges, with spin–orbit shifts from r²SCAN in VASP, are placed by the electrostatic potential at the sheet's innermost atoms. The values are the cells' weighted mean.", "check_against_measurements": {"summary": "Against published spectra of 18 monolayers on clean conductors (such as those of Bruix et al.), hole barriers were 0.20 eV off (root mean square, and 0.64 at worst), and the change from one channel to another 0.13 eV off, while three monolayer transistors' electron barriers (Xing et al. and Liu et al.) were 0.16 to 0.63 eV under the calculated ones. The change from one contact to another is much less sure: in those spectra it was 0.23 eV off, no better than predicting no change (0.20), and in devices, mostly of thicker flakes that were calculated as one sheet, it was 0.34 eV off against 0.42, a gain that rests on one laboratory's series, with only 5 of 14 large calculated changes measured at half their size or more. One more measured contact gave no result, as its relaxation didn't settle. A later comparison, with one spectrum each of MoSSe, WSSe, PtTe₂, phosphorene, arsenene and PbI₂ (such as that of Sakano et al.), was worse: their hole barriers were 0.38 eV off (0.73 for phosphorene), and a change of channel 0.41 eV, against 0.73 for predicting none. Beyond those, only the dichalcogenides of Mo and W, PtSe₂, InSe and GaSe were compared. The other properties, the metallic compounds and most of the other contacts weren't.", "properties": {"electron barrier": {"bar": "missed, with an error of 0.23 eV in a change of contact in spectra, against 0.20 for predicting no change, though it met the bar in devices and, over all the spectra, for a change of channel", "least_change_taken_as_resolved": "0.45 eV"}, "hole barrier": {"bar": "missed, with an error of 0.23 eV in a change of contact in spectra, against 0.20 for predicting no change, though it met the bar in devices and, over all the spectra, for a change of channel", "least_change_taken_as_resolved": "0.45 eV"}}, "failed": {"a barrier's change between two contacts, against spectra": "an error in a change of 0.23 eV, against a bar of 0.40 and 0.20 for predicting no change, though it beat that against devices"}}, "limits": "This is an ideal, clean and static contact to an undoped sheet, unlike a metal that is evaporated straight onto one. The free sheet's edges are moved rigidly, which leaves out the contact's screening of the gap and the mixing of their states. Barriers read from transistors can be far lower. Only pure Fe, Co and Ni have spin, and no charge density wave is looked for, though a contact's free top layer can relax into one. The sheet can shift one thin slab's work function by up to about 0.3 eV.", "caution": "Some of these results are doubtful; see the notes after them.", "definitions": "The electron barrier is the sheet's conduction edge less the Fermi level, and the hole barrier the Fermi level less its valence edge. The spacing is between the two facing planes of atoms. The work of separation parts the two without letting either relax.", "free_sheet": {"structure": "MoSi₂N₄ type (α₁)", "lattice_A": [2.889, 2.889], "ionisation_energy_eV": 5.873, "electron_affinity_eV": 3.496}, "values": {"electron_barrier_eV": -0.01, "hole_barrier_eV": 2.387, "work_function_of_slab_underside_eV": 4.119, "vacuum_level_change_on_adding_sheet_eV": -0.663, "rigid_work_of_separation_J_per_m2": 1.268, "spacing_between_outer_planes_A": 2.197}, "cells": [{"contact_thickness": "6 planes", "contact_strains": [0.0235, 0.013], "area_A2": 57.84, "weight": 0.5, "values": {"electron_barrier_eV": -0.013, "hole_barrier_eV": 2.39, "work_function_of_slab_underside_eV": 4.091, "vacuum_level_change_on_adding_sheet_eV": -0.639, "rigid_work_of_separation_J_per_m2": 1.268, "spacing_between_outer_planes_A": 2.196}, "largest_force_eV_per_A": 0.033, "structure_from_learned_potential": {"cell_A": [[2.889, 0.0, 0.0], [0.0, 20.018, 0.0], [0.0, 0.0, 30.044]], "symbols": ["Mo", "N", "Si", "N", "N", "Si", "N", "Mo", "N", "Si", "N", "N", "Si", "N", "Mo", "N", "Si", "N", "N", "Si", "N", "Mo", "N", "Si", "N", "N", "Si", "N", "Mo", "N", "Si", "N", "N", "Si", "N", "Mo", "N", "Si", "N", "N", "Si", "N", "Mo", "N", "Si", "N", "N", "Si", "N", "Mo", "N", "Si", "N", "N", "Si", "N", "Cr", "Cr", "Cr", "Cr", "Cr", "Cr", "Cr", "Cr", "Cr", "Cr", "Cr", "Cr", "Cr", "Cr", "Cr", "Cr", "Cr", "Cr", "Cr", "Cr", "Cr", "Cr", "Cr", "Cr", "Cr", "Cr", "Cr", "Cr", "Cr", "Cr", "Cr", "Cr", "Cr", "Cr", "Cr", "Cr", "Cr", "Cr", "Cr", "Cr", "Cr", "Cr"], "positions_A": [[2.153, 13.19, 19.382], [2.148, 14.842, 20.67], [2.147, 14.836, 22.41], [3.592, 14.0, 22.897], [2.14, 14.891, 18.131], [2.136, 14.918, 16.445], [3.574, 14.07, 15.866], [3.592, 15.694, 19.433], [3.593, 17.336, 20.739], [3.591, 17.333, 22.477], [5.036, 16.489, 22.958], [3.604, 17.393, 18.199], [3.615, 17.434, 16.514], [5.069, 16.615, 15.909], [2.15, 18.188, 19.507], [2.144, 19.838, 20.801], [2.145, 19.838, 22.535], [3.59, 18.992, 23.021], [2.135, 19.864, 18.279], [2.125, 19.896, 16.597], [3.56, 19.111, 15.979], [3.589, 20.68, 19.558], [3.592, 22.354, 20.808], [3.59, 22.353, 22.54], [5.035, 21.512, 23.044], [3.603, 22.339, 18.301], [3.619, 22.322, 16.62], [5.074, 21.537, 16.059], [2.15, 23.18, 19.543], [2.144, 24.869, 20.746], [2.145, 24.868, 22.482], [3.59, 24.038, 23.004], [2.134, 24.81, 18.209], [2.128, 24.768, 16.519], [3.563, 23.933, 15.972], [3.589, 25.676, 19.461], [3.594, 27.368, 20.672], [3.592, 27.373, 22.412], [5.037, 26.551, 22.937], [3.607, 27.316, 18.131], [3.619, 27.277, 16.443], [5.074, 26.411, 15.892], [2.153, 28.181, 19.395], [2.148, 29.866, 20.629], [2.147, 29.869, 22.37], [3.592, 29.046, 22.885], [2.139, 29.846, 18.093], [2.135, 29.825, 16.407], [3.572, 28.95, 15.856], [3.592, 30.695, 19.368], [3.595, 32.364, 20.629], [3.593, 32.361, 22.37], [5.038, 31.532, 22.87], [3.605, 32.382, 18.095], [3.615, 32.386, 16.41], [5.067, 31.518, 15.85], [-0.225, 16.959, 13.773], [0.212, 14.193, 13.754], [-0.218, 11.459, 13.749], [0.181, 8.718, 13.75], [-0.152, 5.93, 13.758], [0.039, 2.971, 13.763], [0.149, -0.156, 13.772], [1.425, 15.695, 12.528], [1.453, 12.855, 12.518], [1.452, 10.022, 12.521], [1.435, 7.179, 12.533], [1.467, 4.315, 12.555], [1.413, 1.423, 12.564], [1.468, 18.555, 12.554], [2.889, 14.298, 10.982], [2.889, 11.439, 10.982], [2.889, 8.579, 10.982], [2.889, 5.719, 10.982], [2.889, 2.86, 10.982], [2.889, 0.0, 10.982], [2.889, 17.158, 10.982], [1.445, 12.868, 9.696], [1.445, 10.009, 9.696], [1.445, 7.149, 9.696], [1.445, 4.29, 9.696], [1.445, 1.43, 9.696], [1.445, 18.588, 9.696], [1.445, 15.728, 9.696], [2.889, 11.439, 8.124], [2.889, 8.579, 8.124], [2.889, 5.719, 8.124], [2.889, 2.86, 8.124], [2.889, 0.0, 8.124], [2.889, 17.158, 8.124], [2.889, 14.298, 8.124], [1.445, 10.009, 7.0], [1.445, 7.149, 7.0], [1.445, 4.29, 7.0], [1.445, 1.43, 7.0], [1.445, 18.588, 7.0], [1.445, 15.728, 7.0], [1.445, 12.868, 7.0]]}, "structure_after_dft": {"cell_A": [[2.889, 0.0, 0.0], [0.0, 20.018, 0.0], [0.0, 0.0, 30.044]], "symbols": ["Mo", "N", "Si", "N", "N", "Si", "N", "Mo", "N", "Si", "N", "N", "Si", "N", "Mo", "N", "Si", "N", "N", "Si", "N", "Mo", "N", "Si", "N", "N", "Si", "N", "Mo", "N", "Si", "N", "N", "Si", "N", "Mo", "N", "Si", "N", "N", "Si", "N", "Mo", "N", "Si", "N", "N", "Si", "N", "Mo", "N", "Si", "N", "N", "Si", "N", "Cr", "Cr", "Cr", "Cr", "Cr", "Cr", "Cr", "Cr", "Cr", "Cr", "Cr", "Cr", "Cr", "Cr", "Cr", "Cr", "Cr", "Cr", "Cr", "Cr", "Cr", "Cr", "Cr", "Cr", "Cr", "Cr", "Cr", "Cr", "Cr", "Cr", "Cr", "Cr", "Cr", "Cr", "Cr", "Cr", "Cr", "Cr", "Cr", "Cr", "Cr", "Cr"], "positions_A": [[2.139, 13.18, 19.379], [2.134, 14.828, 20.658], [2.134, 14.823, 22.395], [3.579, 13.985, 22.873], [2.128, 14.882, 18.166], [2.122, 14.909, 16.44], [3.557, 14.063, 15.941], [3.577, 15.685, 19.438], [3.58, 17.32, 20.735], [3.577, 17.32, 22.471], [5.022, 16.474, 22.943], [3.588, 17.386, 18.237], [3.598, 17.426, 16.516], [5.056, 16.609, 15.975], [2.135, 18.177, 19.52], [2.126, 19.823, 20.802], [2.129, 19.827, 22.534], [3.574, 18.979, 23.011], [2.117, 19.851, 18.32], [2.095, 19.883, 16.606], [3.531, 19.105, 16.031], [3.568, 20.669, 19.574], [3.572, 22.343, 20.809], [3.573, 22.345, 22.538], [5.018, 21.502, 23.035], [3.574, 22.329, 18.346], [3.577, 22.305, 16.641], [5.027, 21.523, 16.14], [2.126, 23.168, 19.558], [2.124, 24.865, 20.733], [2.13, 24.862, 22.467], [3.574, 24.033, 22.986], [2.115, 24.79, 18.238], [2.1, 24.745, 16.516], [3.533, 23.908, 16.017], [3.569, 25.664, 19.459], [3.579, 27.36, 20.647], [3.578, 27.365, 22.385], [5.022, 26.546, 22.908], [3.588, 27.297, 18.15], [3.6, 27.255, 16.42], [5.055, 26.383, 15.943], [2.136, 28.169, 19.383], [2.133, 29.853, 20.603], [2.134, 29.859, 22.34], [3.578, 29.038, 22.849], [2.126, 29.832, 18.114], [2.122, 29.81, 16.382], [3.557, 28.932, 15.922], [3.577, 30.683, 19.358], [3.583, 32.35, 20.609], [3.58, 32.349, 22.345], [5.025, 31.52, 22.838], [3.591, 32.371, 18.122], [3.603, 32.376, 16.393], [5.058, 31.508, 15.921], [-0.333, 16.87, 13.824], [0.349, 14.187, 13.818], [-0.356, 11.482, 13.817], [0.296, 8.791, 13.812], [-0.239, 6.054, 13.785], [0.077, 3.078, 13.71], [0.234, -0.257, 13.766], [1.398, 15.669, 12.468], [1.455, 12.847, 12.46], [1.462, 10.034, 12.467], [1.403, 7.21, 12.489], [1.464, 4.34, 12.526], [1.462, 1.412, 12.551], [1.503, 18.525, 12.518], [2.889, 14.298, 11.004], [2.889, 11.439, 11.004], [2.889, 8.579, 11.004], [2.889, 5.719, 11.004], [2.889, 2.86, 11.004], [2.889, 0.0, 11.004], [2.889, 17.158, 11.004], [1.445, 12.868, 9.7], [1.445, 10.009, 9.7], [1.445, 7.149, 9.7], [1.445, 4.29, 9.7], [1.445, 1.43, 9.7], [1.445, 18.588, 9.7], [1.445, 15.728, 9.7], [2.889, 11.439, 8.195], [2.889, 8.579, 8.195], [2.889, 5.719, 8.195], [2.889, 2.86, 8.195], [2.889, 0.0, 8.195], [2.889, 17.158, 8.195], [2.889, 14.298, 8.195], [1.445, 10.009, 7.006], [1.445, 7.149, 7.006], [1.445, 4.29, 7.006], [1.445, 1.43, 7.006], [1.445, 18.588, 7.006], [1.445, 15.728, 7.006], [1.445, 12.868, 7.006]]}}, {"contact_thickness": "7 planes", "contact_strains": [0.0235, 0.013], "area_A2": 57.84, "weight": 0.5, "values": {"electron_barrier_eV": -0.006, "hole_barrier_eV": 2.383, "work_function_of_slab_underside_eV": 4.147, "vacuum_level_change_on_adding_sheet_eV": -0.687, "rigid_work_of_separation_J_per_m2": 1.267, "spacing_between_outer_planes_A": 2.198}, "largest_force_eV_per_A": 0.038, "structure_from_learned_potential": {"cell_A": [[2.889, 0.0, 0.0], [0.0, 20.018, 0.0], [0.0, 0.0, 31.49]], "symbols": ["Mo", "N", "Si", "N", "N", "Si", "N", "Mo", "N", "Si", "N", "N", "Si", "N", "Mo", "N", "Si", "N", "N", "Si", "N", "Mo", "N", "Si", "N", "N", "Si", "N", "Mo", "N", "Si", "N", "N", "Si", "N", "Mo", "N", "Si", "N", "N", "Si", "N", "Mo", "N", "Si", "N", "N", "Si", "N", "Mo", "N", "Si", "N", "N", "Si", "N", "Cr", "Cr", "Cr", "Cr", "Cr", "Cr", "Cr", "Cr", "Cr", "Cr", "Cr", "Cr", "Cr", "Cr", "Cr", "Cr", "Cr", "Cr", "Cr", "Cr", "Cr", "Cr", "Cr", "Cr", "Cr", "Cr", "Cr", "Cr", "Cr", "Cr", "Cr", "Cr", "Cr", "Cr", "Cr", "Cr", "Cr", "Cr", "Cr", "Cr", "Cr", "Cr", "Cr", "Cr", "Cr", "Cr", "Cr", "Cr", "Cr"], "positions_A": [[2.148, 11.025, 20.854], [2.143, 12.705, 22.099], [2.144, 12.709, 23.84], [3.59, 11.884, 24.349], [2.135, 12.691, 19.563], [2.13, 12.672, 17.878], [3.568, 11.804, 17.317], [3.588, 13.537, 20.842], [3.59, 15.205, 22.108], [3.59, 15.203, 23.848], [5.035, 14.372, 24.346], [3.598, 15.225, 19.578], [3.608, 15.226, 17.896], [5.058, 14.366, 17.333], [2.148, 16.05, 20.862], [2.144, 17.705, 22.144], [2.145, 17.698, 23.884], [3.59, 16.861, 24.373], [2.139, 17.748, 19.607], [2.137, 17.771, 17.922], [3.577, 16.924, 17.352], [3.59, 18.555, 20.903], [3.59, 20.2, 22.199], [3.59, 20.197, 23.937], [5.035, 19.355, 24.422], [3.6, 20.249, 19.656], [3.608, 20.288, 17.969], [5.062, 19.464, 17.373], [2.147, 21.049, 20.961], [2.141, 22.701, 22.25], [2.144, 22.702, 23.984], [3.589, 21.859, 24.473], [2.131, 22.721, 19.726], [2.12, 22.754, 18.043], [3.556, 21.965, 17.426], [3.585, 23.542, 21.004], [3.588, 25.216, 22.252], [3.589, 25.215, 23.984], [5.034, 24.377, 24.49], [3.598, 25.202, 19.746], [3.613, 25.184, 18.065], [5.067, 24.396, 17.507], [2.146, 26.042, 20.987], [2.141, 27.73, 22.191], [2.144, 27.728, 23.928], [3.589, 26.899, 24.449], [2.128, 27.675, 19.652], [2.122, 27.633, 17.962], [3.556, 26.795, 17.414], [3.585, 28.538, 20.908], [3.591, 30.226, 22.127], [3.59, 30.231, 23.868], [5.035, 29.408, 24.389], [3.602, 30.182, 19.584], [3.611, 30.144, 17.896], [5.066, 29.28, 17.338], [0.353, 17.029, 15.222], [-0.341, 14.372, 15.212], [0.234, 11.638, 15.196], [-0.171, 8.834, 15.198], [0.04, 5.845, 15.2], [0.164, 2.664, 15.208], [-0.289, -0.274, 15.224], [1.448, 15.718, 13.862], [1.46, 12.897, 13.906], [1.429, 10.053, 13.942], [1.467, 7.181, 13.97], [1.408, 4.277, 13.975], [1.473, 1.381, 13.966], [1.426, 18.542, 13.898], [2.889, 14.298, 12.444], [2.889, 11.439, 12.444], [2.889, 8.579, 12.444], [2.889, 5.719, 12.444], [2.889, 2.86, 12.444], [2.889, 0.0, 12.444], [2.889, 17.158, 12.444], [1.445, 12.868, 11.049], [1.445, 10.009, 11.049], [1.445, 7.149, 11.049], [1.445, 4.29, 11.049], [1.445, 1.43, 11.049], [1.445, 18.588, 11.049], [1.445, 15.728, 11.049], [2.889, 11.439, 9.66], [2.889, 8.579, 9.66], [2.889, 5.719, 9.66], [2.889, 2.86, 9.66], [2.889, 0.0, 9.66], [2.889, 17.158, 9.66], [2.889, 14.298, 9.66], [1.445, 10.009, 8.139], [1.445, 7.149, 8.139], [1.445, 4.29, 8.139], [1.445, 1.43, 8.139], [1.445, 18.588, 8.139], [1.445, 15.728, 8.139], [1.445, 12.868, 8.139], [2.889, 8.579, 7.0], [2.889, 5.719, 7.0], [2.889, 2.86, 7.0], [2.889, 0.0, 7.0], [2.889, 17.158, 7.0], [2.889, 14.298, 7.0], [2.889, 11.439, 7.0]]}, "structure_after_dft": {"cell_A": [[2.889, 0.0, 0.0], [0.0, 20.018, 0.0], [0.0, 0.0, 31.49]], "symbols": ["Mo", "N", "Si", "N", "N", "Si", "N", "Mo", "N", "Si", "N", "N", "Si", "N", "Mo", "N", "Si", "N", "N", "Si", "N", "Mo", "N", "Si", "N", "N", "Si", "N", "Mo", "N", "Si", "N", "N", "Si", "N", "Mo", "N", "Si", "N", "N", "Si", "N", "Mo", "N", "Si", "N", "N", "Si", "N", "Mo", "N", "Si", "N", "N", "Si", "N", "Cr", "Cr", "Cr", "Cr", "Cr", "Cr", "Cr", "Cr", "Cr", "Cr", "Cr", "Cr", "Cr", "Cr", "Cr", "Cr", "Cr", "Cr", "Cr", "Cr", "Cr", "Cr", "Cr", "Cr", "Cr", "Cr", "Cr", "Cr", "Cr", "Cr", "Cr", "Cr", "Cr", "Cr", "Cr", "Cr", "Cr", "Cr", "Cr", "Cr", "Cr", "Cr", "Cr", "Cr", "Cr", "Cr", "Cr", "Cr", "Cr"], "positions_A": [[2.133, 11.012, 20.825], [2.13, 12.698, 22.042], [2.131, 12.704, 23.779], [3.575, 11.883, 24.289], [2.123, 12.674, 19.554], [2.12, 12.651, 17.824], [3.555, 11.772, 17.363], [3.574, 13.526, 20.795], [3.58, 15.195, 22.043], [3.577, 15.194, 23.78], [5.022, 14.366, 24.273], [3.588, 15.212, 19.557], [3.599, 15.217, 17.828], [5.055, 14.346, 17.355], [2.137, 16.041, 20.812], [2.131, 17.69, 22.089], [2.131, 17.685, 23.826], [3.576, 16.848, 24.305], [2.124, 17.742, 19.598], [2.119, 17.771, 17.87], [3.553, 16.921, 17.374], [3.574, 18.546, 20.87], [3.577, 20.181, 22.168], [3.574, 20.18, 23.904], [5.019, 19.336, 24.375], [3.586, 20.249, 19.672], [3.594, 20.29, 17.95], [5.052, 19.472, 17.412], [2.132, 21.039, 20.954], [2.123, 22.684, 22.239], [2.126, 22.687, 23.971], [3.571, 21.838, 24.447], [2.114, 22.714, 19.758], [2.091, 22.748, 18.042], [3.527, 21.97, 17.469], [3.565, 23.53, 21.013], [3.568, 25.203, 22.251], [3.57, 25.204, 23.98], [5.015, 24.361, 24.476], [3.571, 25.193, 19.791], [3.576, 25.17, 18.085], [5.025, 24.39, 17.582], [2.123, 26.03, 21.002], [2.121, 27.726, 22.178], [2.126, 27.723, 23.912], [3.571, 26.893, 24.43], [2.111, 27.652, 19.686], [2.096, 27.607, 17.964], [3.53, 26.773, 17.465], [3.565, 28.525, 20.905], [3.576, 30.222, 22.09], [3.575, 30.227, 23.828], [5.019, 29.408, 24.351], [3.584, 30.157, 19.595], [3.594, 30.114, 17.864], [5.049, 29.244, 17.39], [0.324, 17.049, 15.248], [-0.336, 14.323, 15.245], [0.292, 11.617, 15.246], [-0.26, 8.916, 15.227], [0.078, 5.941, 15.158], [0.251, 2.581, 15.219], [-0.327, -0.292, 15.257], [1.466, 15.711, 13.885], [1.454, 12.891, 13.885], [1.408, 10.065, 13.896], [1.46, 7.197, 13.945], [1.475, 4.268, 13.958], [1.495, 1.373, 13.935], [1.391, 18.537, 13.884], [2.889, 14.298, 12.469], [2.889, 11.439, 12.469], [2.889, 8.579, 12.469], [2.889, 5.719, 12.469], [2.889, 2.86, 12.469], [2.889, 0.0, 12.469], [2.889, 17.158, 12.469], [1.445, 12.868, 11.084], [1.445, 10.009, 11.084], [1.445, 7.149, 11.084], [1.445, 4.29, 11.084], [1.445, 1.43, 11.084], [1.445, 18.588, 11.084], [1.445, 15.728, 11.084], [2.889, 11.439, 9.708], [2.889, 8.579, 9.708], [2.889, 5.719, 9.708], [2.889, 2.86, 9.708], [2.889, 0.0, 9.708], [2.889, 17.158, 9.708], [2.889, 14.298, 9.708], [1.445, 10.009, 8.252], [1.445, 7.149, 8.252], [1.445, 4.29, 8.252], [1.445, 1.43, 8.252], [1.445, 18.588, 8.252], [1.445, 15.728, 8.252], [1.445, 12.868, 8.252], [2.889, 8.579, 7.04], [2.889, 5.719, 7.04], [2.889, 2.86, 7.04], [2.889, 0.0, 7.04], [2.889, 17.158, 7.04], [2.889, 14.298, 7.04], [2.889, 11.439, 7.04]]}}], "notes_on_the_results": {"notes": ["in the first cell, the contact's top atoms have rearranged, by up to 0.46 Å over the learned potential's relaxation and DFT's, while the slab's underside was held flat, so the barriers and the step in the vacuum level include any change that this makes in the contact", "in the second cell, the contact's top atoms have rearranged, by up to 0.45 Å over the learned potential's relaxation and DFT's, while the slab's underside was held flat, so the barriers and the step in the vacuum level include any change that this makes in the contact", "in the slab's own method the sheet's conduction edge lies at −0.08 eV from the Fermi level, so with 0.1 eV of smearing electrons enter that band and hold the Fermi level there; the electron barrier uses HSE06's edge with its spin–orbit shift, which lies at +0.07 eV from that one", "the sheet is chemically bound, by over 1 J/m², so mixed states may lie in its gap, and the barriers only say where the free sheet's edges would lie"]}, "run_times": ["starting structure from the learned potential PET-MAD, 2 runs (98 to 105 atoms): 77 to 80 s each on 16 vCPUs (Intel Xeon).", "r²SCAN+rVV10 relaxation in our DFT code, 2 runs (98 to 105 atoms): 686 to 920 s each on 60 vCPUs (Intel Xeon).", "r²SCAN+rVV10 single point in our DFT code, 2 runs (98 to 105 atoms): 132 to 180 s each on 60 vCPUs (AMD EPYC, Intel Xeon).", "r²SCAN+rVV10 single points on the whole and its two parts in our DFT code, 2 runs (98 to 105 atoms): 256 to 272 s each on 60 vCPUs (AMD EPYC, Intel Xeon)."]}